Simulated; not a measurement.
{"formula": "YS2Cl2", "space_group": "P-1", "property": "effective masses", "method": {"name": "r²SCAN+rVV10 without spin–orbit coupling or phonons, as the bare bands' conductivity masses, averaged over each edge's carriers at 300 K", "program": "The DFT code and BoltzTraP2 26.3.1"}, "notes": ["A carrier's mass is the harmonic mean over directions.", "The distance to the next band is the least at one k-point, among the states within 0.1 eV of the edge.", "Values are capped at 50 mₑ. A heavier mass is only rough, and the interpolation's noise can make it far too light.", "Coordinates of k are in the reciprocal axes of the conventional cell.", "The remaining notes are on the crystal's structure and ground state.", "The gap in r²SCAN+rVV10 is typically 20 to 30% too narrow, by our tests."], "caution": "Some of these results are doubtful; see the notes after them.", "structure": {"cell": {"a": 6.908, "b": 7.456, "c": 7.515, "alpha": 121.34, "beta": 88.77, "gamma": 117}, "sites": [["Y", "2i", 0.1687, 0.3357, 0.497], ["S", "2i", 0.0592, 0.1826, 0.7806], ["S", "2i", 0.2201, 0.952, 0.4303], ["Cl", "2i", 0.1417, 0.7228, 0.7702], ["Cl", "2i", 0.41, 0.3772, 0.2303]], "relaxed_in": "r²SCAN+rVV10", "starting_structure": "a calculated one from the Open Quantum Materials Database"}, "values": {"electron_mass_mₑ": 9.4, "electron_masses_by_direction_mₑ": {"at 7° from a": 5.1, "at 18° from c": 10, "at 18° from the normal to the ac plane": 42}, "electron_mass_within_layers_mₑ": 8.9, "electron_density_of_states_mass_mₑ": 11, "effective_density_of_conduction_states_at_300_K_per_cm3": 9.7e+20, "conduction_bottom_at": "zone-boundary point k = (0, 0.5, 0)", "distance_to_the_next_conduction_band_eV": 1.76, "hole_mass_mₑ": 10, "hole_masses_by_direction_mₑ": {"at 17° from [101]": 6.1, "at 12° from [10−1]": 8.7, "at 4° from the normal to the ac plane": "over 50"}, "hole_mass_within_layers_mₑ": 10, "hole_density_of_states_mass_mₑ": 10, "effective_density_of_valence_states_at_300_K_per_cm3": 8.1e+20, "valence_top_at": "zone-boundary point k = (0.5, 0, −0.5)", "distance_to_the_next_valence_band_eV": 0.58}, "ground_state": {"method": "r²SCAN+rVV10", "program": "dft", "energy_above_hull_meV_per_atom": 70, "magnetic_order": "none"}, "notes_on_the_results": {"notes": ["Holes, whose edge lies at the zone-boundary point k = (0.5, 0, −0.5): 6.14 mₑ at 17° from [101], 8.71 at 12° from [10−1] and 59 at 4° from the normal to the ac plane, with a harmonic mean of 10.2. Within the layers the mass runs from 6.65 mₑ at 3° from a to 21.0 at 25° from [110], with a harmonic mean of 10.1. Their density-of-states mass, with all bands and valleys, is 10.1 mₑ. At the edge's own wavevector, the next band lies 0.75 eV lower. Among the states within 0.1 eV of the edge, that vertical distance falls to about 0.58 eV."], "on_the_method": {"known_error": "We have no test on bands as narrow as its electrons' and holes', whose masses depend strongly on the functional, and whose real carriers often hop as small polarons."}}, "run_times": {"this_property": ["r²SCAN+rVV10 single point with band energies, 4 runs (10 atoms, 36 k-points): from 6 s (bands at 303 k-points) to 15 s (bands at 320 k-points) on 16 vCPUs, summing to 41 s.", "r²SCAN+rVV10 single point with band energies (10 atoms, 36 k-points, bands at 1 k-point): 14 s on 4 vCPUs (Intel Xeon).", "BoltzTraP2, band interpolation and Boltzmann transport (10 atoms, 2 bands, 369 irreducible k-points): 4 s on 4 vCPUs (AMD EPYC).", "Together these used 12 vCPU-minutes."]}}